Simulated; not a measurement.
{"formula": "YRu6As4", "space_group": "P-6m2", "property": "plasma frequency and Fermi velocity", "method": {"name": "r²SCAN", "program": "The DFT code and BoltzTraP2 26.3.1", "known_error": "In our tests on 28 metals, its plasma frequencies missed the measured ones by 13% in the median and were mostly too high, most of all in the magnets Fe and FeSn, at 1.7 and 2.6 times the measured."}, "notes": ["BoltzTraP2 interpolated the bands from 108 irreducible k-points. The sums over the Fermi surface are at 300 K, without spin–orbit coupling. The plasma frequency is Drude's, unscreened. All electrons are taken to have one mean free path λ, which isn't calculated. Correlations that make electrons heavier are left out."], "values": {"plasma_frequency_eV": 2.89, "rms_fermi_velocity_1e5_m_per_s": 3.39, "resistivity_times_mean_free_path_1e-16_ohm_m2": 21.5, "lowest_plasma_frequency_eV": 2.26, "highest_plasma_frequency_eV": 3.86, "resistivity_times_mean_free_path_along_best_axis_1e-16_ohm_m2": 11.8, "resistivity_times_mean_free_path_along_worst_axis_1e-16_ohm_m2": 36.2}, "structure": {"cell": {"a": 7.126, "c": 3.831}, "sites": [["Y", "1a", 0, 0, 0], ["Ru", "3j", 0.5358, 0.4642, 0], ["Ru", "3k", 0.2008, 0.7992, 0.5], ["As", "1c", "1/3", "2/3", 0], ["As", "3k", 0.8109, 0.1891, 0.5]], "relaxed_in": "r²SCAN", "starting_structure": "a calculated one from the Alexandria database"}, "ground_state": {"method": "r²SCAN", "program": "dft", "energy_above_hull_meV_per_atom": 19, "magnetic_order": "none"}, "notes_on_the_results": {"notes": ["The plasma frequency is 2.26 eV in the ab plane and 3.86 along c, with a root mean square of 2.89. On their own k-mesh, these sums have 0.43 states per eV and atom at the Fermi level.", "The resistivity times λ is 36.2 × 10⁻¹⁶ Ω m² in the ab plane and 11.8 along c, with a harmonic mean of 21.5."]}, "run_times": {"this_property": ["r²SCAN single point with band energies (11 atoms, 360 k-points, bands at 56 k-points): 31 s on 4 vCPUs (AMD EPYC).", "r²SCAN single point with band energies, 2 runs (11 atoms, 360 k-points): 13 s (bands at 108 k-points) and 28 s (bands at 320 k-points) on 16 vCPUs (AMD EPYC).", "BoltzTraP2, band interpolation and Boltzmann transport, 2 runs (11 atoms): 3 s (6 bands, 56 irreducible k-points) and 3 s (7 bands, 108 irreducible k-points) on 4 vCPUs (Intel Xeon).", "Together these used 13 vCPU-minutes."]}}